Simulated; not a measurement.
{"formula": "CoGaTeO6", "space_group": "C2/c", "property": "electric field gradients and quadrupole couplings", "method": {"name": "r²SCAN+U (U = 2.3 eV on Co)", "program": "dft", "known_error": "In our tests on 74 crystals, none a known magnet or with a U, 83 quadrupole couplings lay typically 10% from the measured ones, but small ones can be far off, and in four salts with nearly degenerate d orbitals Fe's Mössbauer splittings were mostly 1.6 to 3 times too large."}, "notes": ["The gradients are for atoms at rest. Vzz is the tensor's principal value of largest size. A coupling is the size of eQVzz/h, for the isotope's tabulated quadrupole moment Q (Stone, IAEA, INDC(NDS)-0833, 2021). A site's number counts its element's sites in the structure's order.", "Spin–orbit coupling is left out, which can move the gradients at and beside Te. In our tests it moved some heavy elements' by next to nothing, and Bi's in Bi₂Se₃ by over half.", "The gradients are those of the magnetic state, whose order, uneven filling of the orbitals or slight distortion can give a site a gradient or an asymmetry that the structure's symmetry forbids. Where it makes a site's atoms differ, the largest is given. An NQR line leaves out the hyperfine field of that order, which would split it.", "The remaining notes are on the crystal's structure and ground state.", "The crystal's structure is within 0.1 Å of space group P-31c.", "In our tests on oxides, the gap in r²SCAN with a U missed measured ones by 0.5 eV on average, and was about as often too wide as too narrow.", "r²SCAN+U can choose the wrong magnetic order, or give one to a crystal that really has none.", "With a U, an order of the d orbitals can distort a crystal far more than it really does."], "caution": "Some of these results are doubtful; see the notes after them.", "values": {"sites": {"Co": {"Vzz_1e21_V_per_m2": 20.7, "asymmetry": 0.06, "isotope": "59Co", "quadrupole_coupling_size_MHz": 210, "highest_NQR_line_MHz": 45.0}, "Ga": {"Vzz_1e21_V_per_m2": 2.34, "asymmetry": 0.13, "Vzz_axis": "along c", "isotope": "69Ga", "quadrupole_coupling_size_MHz": 9.69, "highest_NQR_line_MHz": 4.86}, "Te": {"Vzz_1e21_V_per_m2": 3.33, "asymmetry": 0.82}, "O1": {"Vzz_1e21_V_per_m2": -11.1, "asymmetry": 0.85, "isotope": "17O", "quadrupole_coupling_size_MHz": 6.89, "highest_NQR_line_MHz": 1.87}, "O2": {"Vzz_1e21_V_per_m2": -11.1, "asymmetry": 0.82, "isotope": "17O", "quadrupole_coupling_size_MHz": 6.87, "highest_NQR_line_MHz": 1.87}, "O3": {"Vzz_1e21_V_per_m2": -10.8, "asymmetry": 0.89, "isotope": "17O", "quadrupole_coupling_size_MHz": 6.7, "highest_NQR_line_MHz": 1.8}}}, "structure": {"cell": {"a": 4.971, "b": 8.689, "c": 8.707, "beta": 90.25}, "sites": [["Co", "4a", 0, 0, 0], ["Ga", "4e", 0, 0.3334, 0.25], ["Te", "4e", 0, 0.6663, 0.25], ["O", "8f", 0.1596, 0.4971, 0.8708], ["O", "8f", 0.1657, 0.1729, 0.8703], ["O", "8f", 0.1767, 0.1696, 0.3702]], "relaxed_in": "r²SCAN+U (U = 2.3 eV on Co)", "starting_structure": "a calculated one from the Alexandria database"}, "ground_state": {"method": "r²SCAN+U", "program": "dft", "energy_above_hull_meV_per_atom": 108, "magnetic_order": "antiferromagnetic", "kind_of_order_is_decided_in_this_method": false}, "notes_on_the_results": {"notes": ["By Löwdin's projections, Ga's p orbital along the axis of Vzz holds 0.43 electrons, and the two across it 0.45 each on average. These counts move charge from anions to cations, so they compare only between sites with like neighbours, and to about 0.03 electron. In our tests an imbalance of under 0.2 electron followed the gradient poorly.", "Where the asymmetry is near 1, Vzz's sign and axis say little.", "The remaining notes are on the crystal's structure and ground state.", "The crystal's relaxation began in space group P-31c with 18 atoms in the primitive cell, and didn't keep that symmetry.", "Another structure of this formula, one built by analogy with a form of GaCrTeO₆, in space group P4_2nm, lies 107 meV per atom below the crystal.", "The electrons with a U may settle in several states, and this is the lowest that a search found in this cell."]}, "run_times": {"this_property": ["r²SCAN+U single point with electric field gradients (18 atoms, 245 k-points, spin-polarised): 50 s on 16 vCPUs (AMD EPYC).", "r²SCAN+U single point (18 atoms, 245 k-points, spin-polarised): 70 s on 16 vCPUs (AMD EPYC).", "Together these used 32 vCPU-minutes."]}}